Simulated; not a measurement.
{"formula": "FeCo6", "space_group": "R-3m", "property": "magnetocrystalline anisotropy and orbital moments", "method": {"name": "r²SCAN with spin–orbit coupling, in the projected form, by second variation, summed by tetrahedra", "program": "dft", "known_error": "On 20 ferromagnetic metals in our tests, given their measured structures and orders, it had the measured easy direction for 16 and the anisotropy constant within a factor of two for 10, but another order can reverse its sign. r²SCAN has no unique form for spins that can tilt. On 60 random magnets with small cells, in the DFT code but with smearing, older PAW data and coarser k-meshes, the spin–orbit part in its multicollinear form, which we trust less, differed from the projected form's by a median of 21%, and had the other sign for 6. In the projected form, second variation came within 10% of self-consistent runs for 56 of the 58 of those that had both."}, "notes": ["The anisotropy is for 0 K, and includes the dipolar energy. We haven't tested the orbital moments against measurements.", "An element's sites are numbered as they come in the structure.", "The remaining notes are on the crystal's structure and ground state.", "r²SCAN puts the magnetic metals Cr, Fe and Co too low in energy beside many of their compounds, so one that has been made can seem unstable, most of all where that element is among its competing phases.", "r²SCAN can give a metal moments that are too large, or that the real one lacks, and can choose the wrong order."], "values": {"anisotropy_constant_MJ_per_m3": -0.056, "anisotropy_energy_meV_per_magnetic_atom": -0.0039, "easy_plane_at_right_angles_to": "c", "direction_is_clear_of_the_k_point_error": true, "field_that_turns_it_out_of_the_plane_T": 0.066, "spin_magnetisation_T": 2.15, "orbital_moments_μB": {"spins along c": {"Fe": 0.052, "Co1": 0.068, "Co2": 0.068, "Co3": 0.08}, "spins along a": {"Fe": 0.05, "Co1": 0.071, "Co2": 0.068, "Co3": 0.078}}}, "structure": {"cell": {"a": 3.974, "c": 17.028}, "sites": [["Fe", "3a", 0, 0, 0], ["Co", "6c", 0, 0, 0.1428], ["Co", "6c", 0, 0, 0.286], ["Co", "6c", 0, 0, 0.4296]], "relaxed_in": "r²SCAN", "starting_structure": "a calculated one from the Alexandria database"}, "ground_state": {"method": "r²SCAN", "program": "dft", "energy_above_hull_meV_per_atom": 10, "magnetic_order": "ferromagnetic"}, "notes_on_the_results": {"notes": ["Spin–orbit coupling is added to the collinear state by second variation. In r²SCAN the spin moments within atomic spheres are Fe 2.96, Co1 2.04, Co2 1.99, Co3 2.08 μB. The magnetic atoms are taken to be those of Fe, Co1, Co2 and Co3.", "The spins lie in the plane at right angles to c. Along c they cost 0.0039 meV per magnetic atom more, so K = −0.056 MJ/m³, to within about 0.018 from the k-points and how they are summed.", "In meV per magnetic atom, the energy along a less that along c is made of −0.0025 from spin–orbit coupling in second variation with smearing, −0.0013 from removing the smearing and −0.0001 from the dipolar fields between the atoms (without a sample's shape). Half the change in each element's spin–orbit energy is Fe +0.0033, Co −0.0056. That splits what two elements cause together equally between them, and would add up to the first part if second order were exact. The shares leave out what removing the smearing adds, so they are at best a rough guide to which element causes the anisotropy.", "Orbital moments are means over a site's atoms, projected on orthogonalised (Löwdin) atomic orbitals, in second variation, and positive where parallel to the atom's spin.", "As a magnet it has no easy axis, and so no magnetic hardness.", "The dipolar part is summed over the spin density of the run without spin–orbit coupling. It leaves out each atom's field on itself, taking an atom to be all the points that lie nearest to it.", "In its projected form, r²SCAN sees the spin density only along the direction that is being tested, so a tilt of the spins away from that direction has no exchange field.", "The finest k-mesh has 4,000 points. The directions' energies are summed on it by tetrahedra, which have no smearing but converge more slowly with the k-mesh. The density, the spin and orbital moments and the elements' shares have a Gaussian smearing of 0.1 eV. The PAW data and the cutoff, of 561 eV, are the defaults of the DFT code."]}, "run_times": {"this_property": ["r²SCAN single point (7 atoms, 500 k-points, spin-polarised): 14 s on 4 vCPUs (Intel Xeon).", "NumPy and SciPy, dipolar sum over the spin density: 3 s on 4 vCPUs (Intel Xeon).", "r²SCAN single point with force-theorem magnetic anisotropy, continued from the converged state (7 atoms, 500 k-points, 4,000-point k-mesh for the non-self-consistent bands, spin-polarised): 2.1 min on 4 vCPUs (Intel Xeon).", "Together these used 9.4 vCPU-minutes."]}}